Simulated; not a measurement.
{"series": "Crystals of M(C6H10)(C5H5) (C6H10 is C=CCCC=C; C5H5 is c1cc[cH-]c1)", "what_changes": "the metal M, or the crystal's form", "about": "These values are gathered from the members' own records, and the series may have further members that aren't given here. A pair of members is compared in the methods that have both. The methods disagree on it if two put it in opposite orders, each by more than any stated margin, and it's otherwise too close to tell if one is within that margin. Signs are counted likewise. A percentage is null where the mean size is within the margin. Agreement between methods doesn't show that they're right.", "quantities": [{"quantity": "the static energy of sublimation, in kJ/mol", "methods_and_checks": ["Plane-wave PAW DFT in VASP 6.6.1, at 520 eV, without spin–orbit coupling. rev-vdW-DF2 relaxed the crystal, with its cell and in its starting symmetry unless a mode at Γ proved clearly unstable, and the free molecule. r²SCAN-D4, r²SCAN+rVV10 and, in all but the dearest crystals, PBE0-D4 are single points on those structures. The compound is taken to stay this crystal and to evaporate whole: melting, other crystal forms, the loss of a ligand and decomposition weren't calculated, so a value doesn't show that it can be sublimed. In a check against measurements, rev-vdW-DF2 met our marks for enthalpies and temperatures, but missed our mark for changes between like compounds. They're mostly halides, carbonyls, cyclopentadienyls and β-diketonates, with no amide or alkoxide. Some vibrations, single points and gases' shapes were redone after its first scores. On 69 measured crystals the enthalpy's mean error was 13% in rev-vdW-DF2, 13% in r²SCAN-D4, 19% in r²SCAN+rVV10 and 11% in PBE0-D4, with biases of +8%, +3%, +17% and +3%. Part of that is the measurements', as two of one compound differ by 13% on average, in the 39 that have several. In rev-vdW-DF2 the change between 92 like pairs was off by 14 kJ/mol (81% of its mean size), with the right sign in 40 of the 53 changes of 10 kJ/mol or more. On 29, the kelvins at which a measured pressure is reached were off by 8%, 12%, 8% and 12%, in that order of methods, and the pressures by a mean 1.0, 1.6, 1.0 and 1.7 powers of ten. For the 16 metal-organics, hypothetical packings included, log10 of the calculated pressure over the measured one averaged +1.2, +1.9, +0.1 and +2.4, and 9 M(acac)3's entropies of sublimation were 12 to 20% too high, which r²SCAN+rVV10's high enthalpies offset. Hypothetical packings were off by 24% in 25 enthalpies and 15% in 6 temperatures, in rev-vdW-DF2. The worst temperature, ZrBr4's, was off by -44%."], "members": [{"member": "Co(C6H10)(C5H5) in Pc, COD 4066896", "rev-vdW-DF2": 89.6, "r²SCAN-D4": 81.7, "r²SCAN+rVV10": 93.8, "PBE0-D4": 78.8}, {"member": "Rh(C6H10)(C5H5) in Pc, hypothetical, packed as its analogue in COD 4066896", "rev-vdW-DF2": 89.5, "r²SCAN-D4": 84.2, "r²SCAN+rVV10": 93.9, "PBE0-D4": 83.6}, {"member": "Ir(C6H10)(C5H5) in Pc, hypothetical, packed as its analogue in COD 4066896", "rev-vdW-DF2": 91.1, "r²SCAN-D4": 84.9, "r²SCAN+rVV10": 95.1, "PBE0-D4": 85.4}], "agreement": {"margin": 2.0, "all methods": {"on_each_member's_sign": {"agree": 3, "disagree": 0}, "on_each_pair's_order": {"agree": 0, "disagree": 0, "too_close_to_tell": 3}}, "r²SCAN-D4 against rev-vdW-DF2": {"on_each_member's_sign": {"agree": 3, "disagree": 0}, "on_each_pair's_order": {"agree": 0, "disagree": 0, "too_close_to_tell": 3}, "mean_difference": -6.47, "mean_absolute_difference_as_percent_of_the_mean_size": 7.2, "mean_absolute_difference_in_changes_between_members_as_percent_of_their_mean_size": null}, "r²SCAN+rVV10 against rev-vdW-DF2": {"on_each_member's_sign": {"agree": 3, "disagree": 0}, "on_each_pair's_order": {"agree": 0, "disagree": 0, "too_close_to_tell": 3}, "mean_difference": 4.2, "mean_absolute_difference_as_percent_of_the_mean_size": 4.7, "mean_absolute_difference_in_changes_between_members_as_percent_of_their_mean_size": null}, "PBE0-D4 against rev-vdW-DF2": {"on_each_member's_sign": {"agree": 3, "disagree": 0}, "on_each_pair's_order": {"agree": 0, "disagree": 0, "too_close_to_tell": 3}, "mean_difference": -7.47, "mean_absolute_difference_as_percent_of_the_mean_size": 8.3, "mean_absolute_difference_in_changes_between_members_as_percent_of_their_mean_size": null}}}]}